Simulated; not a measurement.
{"formula": "NbSe2", "space_group": "P-6m2", "property": "one free layer's structure and bands, and the energy to peel it off the crystal", "method": {"name": "r²SCAN+rVV10, with HSE06 for the gap that is marked so", "program": "dft", "known_error": "Layers with moments or a Hubbard U are all but untested against measurement, and in our tests of r²SCAN+rVV10 on others its exfoliation energies lay within the wide scatter of measurements for three crystals and 35% under the one measurement for a fourth, the gaps of 11 monolayers were on average a fifth narrower than tunnelling spectra give on a substrate (which itself narrows them), and the ionisation energies of three dichalcogenides were within 0.15 eV of the usual values on a substrate, so that with the narrow gaps their affinities came out 0.4 to 0.6 eV too large, while wide-gap BN's ionisation energy was 1.5 eV too small. Those tests were all without HSE06."}, "notes": ["The layer's values leave out spin–orbit coupling.", "The free layer keeps the order of spins that it has within the crystal, and no other was tried.", "The shortest contact between the crystal's layers is Se–Se.", "The layer was relaxed with about 14 Å of vacuum between its images, keeping its symmetry, and wasn't tested for distortions or unstable vibrations. Its cell is converged to about 0.3% by its stress, with any steps made between relaxations in fixed cells.", "The space group and the ground state are the bulk crystal's, as are the sizes of the errors in the later notes, though their warnings about the method hold for the layer too.", "The remaining notes are on the crystal's structure and ground state.", "A crystal with this formula and space group has been made, but this one began from another, predicted structure, and needn't have the same arrangement of atoms.", "r²SCAN+rVV10 can give a metal moments that are too large, or that the real one lacks, and can choose the wrong order."], "caution": "Some of these results are doubtful; see the notes after them.", "structure": {"free_layer": {"layer_group_in_its_standard_setting": "p-6m2", "cell": {"a": 3.47, "b": 3.47, "gamma": 120.0}, "columns": ["element", "x", "y", "height_Å", "moment_within_its_sphere_μB"], "atoms": [["Nb", 0.0, 0.0, 0.0, 0.61], ["Se", 0.6667, 0.3333, -1.674, 0.0], ["Se", 0.6667, 0.3333, 1.674, 0.0]], "relaxed_in": "r²SCAN+rVV10"}, "bulk_crystal": {"cell": {"a": 3.47, "c": 7.037}, "sites": [["Nb", "1a", 0, 0, 0], ["Se", "2h", "1/3", "2/3", 0.2373]], "relaxed_in": "r²SCAN+rVV10", "starting_structure": "a calculated one from the Alexandria database"}}, "values": {"exfoliation_energy_meV_per_Å2": 14.1, "exfoliation_energy_meV_per_atom": 49, "exfoliation_energy_from_a_better_stacking_meV_per_Å2": 22.4, "layer_band_gap_eV": 0.09, "layer_gap_is_direct": false, "layer_least_direct_gap_within_one_spin_eV": 1.23, "layer_valence_top_at": "Γ", "layer_conduction_bottom_at": "a point 0.7 of the way from Γ to M", "layer_band_gap_hse06_eV": 0.5, "layer_ionisation_energy_eV": 5.61, "layer_electron_affinity_eV": 5.52, "layer_magnetic_order": "ferromagnetic", "layer_net_moment_μB_per_formula_unit": 1.0, "layer_thickness_between_outermost_nuclei_Å": 3.35, "layer_strain_when_freed_percent": 0.0, "layer_spacing_in_the_crystal_Å": 7.04, "shortest_contact_between_layers_Å": 3.7}, "ground_state": {"method": "r²SCAN+rVV10", "program": "dft", "energy_above_hull_meV_per_atom": 30, "magnetic_order": "ferromagnetic", "kind_of_order_is_decided_in_this_method": false}, "notes_on_the_results": {"notes": ["By an estimate from runs of rigid layers, the crystal would gain 8.2 meV/Å² by sliding its layers to another stacking.", "The edges of the layer's gap belong to opposite spins.", "Where the edges lie is less sure than the gap, since other valleys may come close.", "In HSE06, by the DFT code, at the same positions and without spin–orbit coupling, the layer's gap is 0.50 eV. The crystal's gap in HSE06 is zero.", "r²SCAN can give a metal moments that the real one lacks, so the layer's may be false, and so may the gap that it has with them.", "The remaining notes are on the crystal's structure and ground state.", "The crystal lies 30 meV per atom above another structure of this formula, a measured one (COD 1539310) in space group P6_3/mmc.", "The magnetic order is undecided, since the lowest states are too close to rank with confidence."]}, "run_times": {"this_property": ["r²SCAN+rVV10 single point, 7 runs (3 atoms, spin-polarised): from 18 s (256 k-points, cell with vacuum) to 2.0 min (2,560 k-points) on 4 vCPUs (AMD EPYC), summing to 5.7 min.", "r²SCAN+rVV10 single point, 13 runs (3 atoms, 2,560 k-points, spin-polarised): 20 to 51 s each on 16 vCPUs (AMD EPYC), summing to 7.0 min.", "r²SCAN+rVV10 relaxation in a fixed cell, 2 runs (3 atoms, 256 k-points, spin-polarised, cell with vacuum, 4 steps): 20 to 22 s each on 4 vCPUs (AMD EPYC).", "r²SCAN+rVV10 single point with band energies (3 atoms, 256 k-points, bands at 138 k-points, spin-polarised, cell with vacuum): 12 s on 16 vCPUs (AMD EPYC).", "r²SCAN+rVV10 single point with band energies (3 atoms, 256 k-points, bands at 54 k-points, spin-polarised, cell with vacuum): 36 s on 4 vCPUs (AMD EPYC).", "HSE06 single point with band energies, 2 runs (3 atoms, spin-polarised): 28 s (72 k-points, bands at 4 k-points, cell with vacuum) and 28 s (256 k-points, bands at 2 k-points) on 16 vCPUs (AMD EPYC).", "PBEsol+U single point, 2 runs (3 atoms, spin-polarised): 4 s (50 k-points) and 8 s (25 k-points, cell with vacuum) on 4 vCPUs (AMD EPYC).", "HSE06 single point, 2 runs (3 atoms, spin-polarised): 14 s (72 k-points, cell with vacuum) and 17 s (256 k-points) on 16 vCPUs (AMD EPYC).", "Together these used 2.8 vCPU-hours."]}}